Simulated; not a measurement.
{"formula": "Fe2O3", "space_group": "R-3c", "property": "relaxed structure and ground state", "method": {"name": "r²SCAN+rVV10", "program": "dft", "in_general": "The crystal is relaxed with density functional theory in a plane-wave PAW code, using r²SCAN+rVV10, with spin. That is r²SCAN, a meta-GGA functional, with the nonlocal rVV10 term for dispersion forces. DFT starts from a learned potential's guess (PET-MAD or PET-OMat) where that lies near the starting structure, and from the starting structure too where the guess goes far. A few collinear magnetic orders are tried wherever a moment survives, and the relaxation keeps the starting symmetry unless such an order lowers it. All this is at 0 K, for perfectly ordered crystals, without zero-point energy, spin–orbit coupling or a Hubbard U."}, "values": {"volume_Å3_per_atom": 9.89, "density_g_per_cm3": 5.36, "formation_energy_eV_per_atom": -1.734, "cohesive_energy_eV_per_atom": 5.41, "band_gap_eV": 1.5, "least_direct_gap_eV": 1.52, "magnetic_order": "antiferromagnetic", "net_spin_moment_μB_per_formula_unit": 0.0, "largest_atomic_spin_moment_μB": 3.69}, "structure": {"cell": {"a": 4.998, "c": 13.711}, "sites": [["Fe", "12c", 0, 0, 0.1442], ["O", "18e", 0.3074, 0, 0.25]], "relaxed_in": "r²SCAN+rVV10", "starting_structure": "a measured one from the Crystallography Open Database", "before_relaxation": {"space_group": "R-3c", "cell": {"a": 5.036, "c": 13.747}, "sites": [["Fe", "12c", 0, 0, 0.1448], ["O", "18e", 0.3061, 0, 0.25]]}}, "measured": ["Measured at an unlisted temperature: a = 5.036 Å and c = 13.747 Å (Maslen et al., Acta Crystallographica B, 1994; COD 2101167). The relaxed volume is 1.8% smaller. In the measured cell, the relaxed fractional coordinates put every atom within 0.01 Å of its measured place."], "notes_on_the_results": {"notes": ["Relaxed Fe₂O₃: space group R-3c, 10 atoms in the primitive cell, 9.89 Å³ per atom, 5.36 g/cm³", "Neighbours: Fe has 6 O (3 at 1.92 and 3 at 2.11 Å) [FeO₆ octahedron, angles 78 to 103°]. O has 4 Fe (2 at 1.92 and 2 at 2.11 Å). The shortest Fe–Fe distance is 2.90 Å.", "Formation energy: −1.734 eV per atom, from ferromagnetic bcc Fe (space group Im-3m) and O₂ molecules.", "Magnetism: antiferromagnetic, with no net moment. Spins are opposed in all of the Fe–Fe pairs at 2.90 Å and in none at 2.95 Å. The moments within atomic spheres, whose radii are about 0.4 of each atom's shortest bond and so grow with it, are Fe ±3.69 μB.", "This is the lowest state found from 13 collinear starts. On the structure relaxed from parallel spins, rougher runs with fewer k-points give the states these energies in meV per Fe, by the share of Fe–Fe pairs that are opposed: this order (all at 2.89 Å, none at 3.00 Å and all at 3.72 Å), −379; none at 2.89 Å, half at 3.00 Å and half at 3.72 Å, −283; none at 2.89 Å, 2/3 at 3.00 Å and 2/3 at 3.72 Å, −262; none at 2.89 Å, all at 3.00 Å and all at 3.72 Å, −232; parallel, 0. With each relaxed and with the full k-points, this state lies 408 meV per Fe below parallel spins. The list leaves out further states, from −215 up.", "Band gap (r²SCAN+rVV10): 1.50 eV, indirect, from a point near k = (0.15, 0.42, 0.11) to a point near k = (0.29, 0.29, 0.67). The least direct gap is 1.52 eV, at a point near k = (0.15, 0.42, 0.11). Here k is in the reciprocal axes of the conventional cell."]}, "run_times": {"this_calculation": ["r²SCAN+rVV10 single point, 10 runs: from 4 s (10 atoms, 5×5×5 k-mesh, light settings) to 19 s (10 atoms, 432 k-points, spin-polarised) on 4 vCPUs (Intel Xeon), summing to 91 s.", "r²SCAN+rVV10 single point, 8 runs (spin-polarised): from 4 s to 13 s (both of those: 20 atoms, 64 k-points, light settings) on 16 vCPUs, summing to 53 s.", "r²SCAN+rVV10 relaxation, 2 runs (10 atoms, spin-polarised): 6 s (108 k-points, 7 steps) and 9 s (6×6×6 k-mesh, 6 steps) on 16 vCPUs (Intel Xeon).", "r²SCAN+rVV10 single point with band energies, 3 runs (10 atoms, 432 k-points, spin-polarised): from 7 s (bands at 142 k-points) to 9 s (bands at 115 k-points) on 16 vCPUs (AMD EPYC), summing to 24 s.", "Together these used 31 vCPU-minutes."]}}